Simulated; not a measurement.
{"formula": "HfFeIrAl", "space_group": "F-43m", "property": "Mössbauer parameters", "of": {"nucleus": "193Ir"}, "method": {"name": "r²SCAN", "program": "dft", "known_error": "In our tests its isomer shifts missed 7 measured ones by 0.12 mm/s on average, of a range of 2.5, but none was in an alloy."}, "notes": ["The parameters are for atoms at rest. They are calculated with harder PAW data than usual. Velocities are for the γ ray of 73 keV.", "The isomer shift is against Ir metal, from the density at the nucleus by a straight line that is fitted to the measured shifts of 7 sites. So few sites make the known error itself unsure, and five of them are complex ions, which we calculated in salts of our own choice.", "The values leave out spin–orbit coupling.", "The remaining notes are on the crystal's structure and ground state.", "r²SCAN puts the magnetic metals Cr, Fe and Co too low in energy beside many of their compounds, so one that has been made can seem unstable, most of all where that element is among its competing phases.", "In an intermetallic compound, boride, carbide or silicide of a transition metal, the gap in r²SCAN can be too wide as well as too narrow."], "values": {"sites": {"Ir": {"isomer_shift_mm_per_s": 0.84, "quadrupole_splitting_mm_per_s": 0}}}, "structure": {"cell": {"a": 6.146}, "sites": [["Hf", "4a", 0, 0, 0], ["Fe", "4c", 0.25, 0.25, 0.25], ["Ir", "4d", 0.75, 0.75, 0.75], ["Al", "4b", 0.5, 0.5, 0.5]], "relaxed_in": "r²SCAN", "starting_structure": "a calculated one from the Open Quantum Materials Database"}, "ground_state": {"method": "r²SCAN", "program": "dft", "energy_above_hull_meV_per_atom": 50, "magnetic_order": "none"}, "notes_on_the_results": {"notes": ["By Löwdin's projections, Ir's d orbitals hold 8.02 electrons. These counts move charge from anions to cations, so they compare only between sites with like neighbours, and to about 0.03 electron."]}, "run_times": {"this_property": ["r²SCAN single point with electric field gradients (4 atoms, 9×9×9 k-mesh, 800 eV cutoff): 7 s on 4 vCPUs (AMD EPYC).", "r²SCAN single point (4 atoms, 9×9×9 k-mesh): 5 s on 4 vCPUs (AMD EPYC).", "Together these used 48 vCPU-seconds."]}}